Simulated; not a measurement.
{"formula": "KOsH2Cl8", "space_group": "P-1", "property": "band gap", "method": {"name": "HSE06, without phonons or spin–orbit coupling", "program": "dft", "known_error": "In our one test on a magnet of a 4d or 5d metal HSE06's gap was about 2 eV wider than the measured one, and in 44 magnetic insulators of 3d metals it missed by 0.7 eV on average."}, "notes": ["Whether the gap is direct is judged in the zone of the magnetic cell, which is twice as large as the crystal's primitive cell and folds its bands.", "Spin–orbit coupling, which is left out, may change this gap.", "The remaining notes are on the crystal's structure and ground state.", "The magnetic orders were compared without spin–orbit coupling, which is strong on Os, and can change which is lowest.", "r²SCAN+rVV10 can choose the wrong magnetic order, or give one to a crystal that really has none."], "caution": "The crystal's structure or ground state is in some doubt; see the notes after the results.", "structure": {"cell": {"a": 6.13, "b": 7.307, "c": 6.286, "alpha": 86.89, "beta": 97.17, "gamma": 101.49}, "sites": [["K", "1a", 0, 0, 0], ["Os", "1e", 0.5, 0.5, 0], ["H", "2i", 0.3692, 0.8068, 0.6025], ["Cl", "2i", 0.2026, 0.8955, 0.5595], ["Cl", "2i", 0.1542, 0.4308, 0.8033], ["Cl", "2i", 0.4181, 0.7707, 0.1121], ["Cl", "2i", 0.3528, 0.3361, 0.2939]], "relaxed_in": "r²SCAN+rVV10", "starting_structure": "a calculated one from the Alexandria database"}, "values": {"band_gap_eV": 2.32, "gap_type": "indirect", "least_direct_gap_eV": 2.35, "band_gap_with_spin_orbit_eV": null}, "ground_state": {"method": "r²SCAN+rVV10", "program": "dft", "energy_above_hull_meV_per_atom": 12, "band_gap_eV": 1.33, "band_gap_with_spin_orbit_eV": 1.11, "magnetic_order": "antiferromagnetic"}, "notes_on_the_results": {"notes": ["HSE06 with spin–orbit coupling isn't set up here for magnets. The change that the coupling makes in r²SCAN+rVV10 would leave a gap of 2.11 eV, but what it does to this partly filled shell there needn't hold in HSE06.", "The remaining notes are on the crystal's structure and ground state.", "The crystal's relaxation moved far from the starting structure.", "The crystal's strongest bonds, judged by their lengths, formed layers before its relaxation, and now form a three-dimensional network."]}, "run_times": {"this_property": ["HSE06 single point with band energies (24 atoms, 18 k-points, bands at 8 k-points, spin-polarised): 68 s on 32 vCPUs (Intel Xeon)."]}}